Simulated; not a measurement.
{"series": "Metals through monolayer 1H-MoS₂ with Nb in place of one Mo", "what_changes": "the metal", "about": "These values are gathered from the members' own records, and the series may have further members that aren't given here. A pair of members is compared in the methods that have both. The methods disagree on it if two put it in opposite orders, each by more than any stated margin, and it's otherwise too close to tell if one is within that margin. Signs are counted likewise. A percentage is null where the mean size is within the margin. Agreement between methods doesn't show that they're right.", "quantities": [{"quantity": "the barrier for one neutral atom to pass through, from where it lands on the upper face (0 where it falls into the opening; a low one can hide a deep trap, as it leaves out the energy to get away), in eV", "methods_and_checks": ["Plane-wave PAW DFT in our DFT code, on a neutral, free-standing sheet. r²SCAN+rVV10 (in TaS₂ and NbS₂, rev-vdW-DF2) relaxed the minima and paths, which the learned potential PET-MAD-S 1.6 proposed, and the other functionals are single points at its structures. The barriers are unchecked, as we found no measured one for a metal's passage through a known opening. Against related measurements, mostly on supported sheets or bulk crystals, r²SCAN+rVV10 missed two of our marks. Taking a top under the free atom's energy plus 0.3 eV as passable, it gave 4 of 5 reported outcomes (3 of them inferred with DFT's help), but not the only one that was blocked, Au at bilayer silica. For K on graphene it gave a binding 46% (0.46 eV) stronger, and a height just over 7% lower, than those on graphite, against marks of 25% and 7%. It met our marks on 6 bond lengths in graphene's holes (1.2% off on average; 4 are EXAFS fits of N-doped carbon powders) and on adatoms' sites and magnetism (5 of 6 right, but not Co's site). The search can miss a lower path or minimum. A second one, with other random starts and twice the effort, moved 5 of 58 random cases' barriers by over 0.1 eV: one down by 0.4 eV (53%), and four up by 8 to 14%. Another learned potential led DFT to a barrier over 0.1 eV lower in 2 of 27 (by 4 to 5%), and to such a deeper minimum in 1 of 28 (by 7% of its binding). Cells about twice as large moved 10 barriers by 0.05 eV on average (1.5% of their mean, but 45% of the smallest), and their binding energies by up to 7%, though the cases that depend most on the k-mesh weren't among them. In 4 cases VASP, on the same structures, differed by up to 0.02 eV in the barrier (at most 8%) and up to 0.13 eV in the binding energy (29% of that one)."], "members": [{"member": "Li", "r²SCAN+rVV10": 5.54, "HSE06+rVV10": 5.33, "rev-vdW-DF2": 5.58, "RPBE": 5.56}, {"member": "Na", "r²SCAN+rVV10": 9.28, "HSE06+rVV10": 9.21, "rev-vdW-DF2": 9.35, "RPBE": 9.63}, {"member": "Al", "r²SCAN+rVV10": 4.96, "HSE06+rVV10": 4.72, "rev-vdW-DF2": 5.19, "RPBE": 5.21}, {"member": "K", "r²SCAN+rVV10": 11.97, "HSE06+rVV10": 11.63, "rev-vdW-DF2": 11.6, "RPBE": 12.17}, {"member": "Ca", "r²SCAN+rVV10": 7.91, "HSE06+rVV10": 7.61, "rev-vdW-DF2": 7.64, "RPBE": 7.97}, {"member": "Ti", "note": "In r²SCAN+rVV10 the cell's moment is 3 μB at the upper landing and 1 at the top, so the barrier assumes that the spin changes freely on the way.", "r²SCAN+rVV10": 3.4, "HSE06+rVV10": 3.19, "rev-vdW-DF2": 3.05, "RPBE": 3.4}, {"member": "V", "note": "In r²SCAN+rVV10 the cell's moment is 4 μB at the upper landing and 0 at the top, so the barrier assumes that the spin changes freely on the way.", "r²SCAN+rVV10": 3.79, "HSE06+rVV10": 4.17, "rev-vdW-DF2": 3.08, "RPBE": 3.52}, {"member": "Cr", "note": "In r²SCAN+rVV10 the cell's moment is 5 μB at the upper landing and 1 at the top, so the barrier assumes that the spin changes freely on the way.", "r²SCAN+rVV10": 4.22, "HSE06+rVV10": 4.83, "rev-vdW-DF2": 3.39, "RPBE": 3.82}, {"member": "Fe", "note": "The path crosses the sheet about 3.7 Å from the defect's middle, and so beside the opening.", "r²SCAN+rVV10": 2.69, "HSE06+rVV10": 3.08, "rev-vdW-DF2": 2.36, "RPBE": 2.73}, {"member": "Ni", "note": "The path crosses the sheet about 3.7 Å from the defect's middle, and so beside the opening.", "r²SCAN+rVV10": 3.37, "HSE06+rVV10": 3.92, "rev-vdW-DF2": 3.18, "RPBE": 3.54}, {"member": "Cu", "r²SCAN+rVV10": 4.81, "HSE06+rVV10": 5.03, "rev-vdW-DF2": 4.76, "RPBE": 5.09}, {"member": "Zn", "r²SCAN+rVV10": 5.18, "HSE06+rVV10": 4.98, "rev-vdW-DF2": 5.25, "RPBE": 5.54}, {"member": "Ga", "r²SCAN+rVV10": 6.16, "HSE06+rVV10": 5.93, "rev-vdW-DF2": 6.41, "RPBE": 6.61}, {"member": "Sr", "r²SCAN+rVV10": 9.57, "HSE06+rVV10": 9.09, "rev-vdW-DF2": 9.21, "RPBE": 9.62}, {"member": "Y", "note": "In r²SCAN+rVV10 the cell's moment is 2 μB at the upper landing and 0 at the top, so the barrier assumes that the spin changes freely on the way.", "r²SCAN+rVV10": 5.75, "HSE06+rVV10": 5.08, "rev-vdW-DF2": 5.62, "RPBE": 6.03}, {"member": "Zr", "note": "In r²SCAN+rVV10 the cell's moment is 3 μB at the upper landing and 1 at the top, so the barrier assumes that the spin changes freely on the way.", "r²SCAN+rVV10": 3.43, "HSE06+rVV10": 2.8, "rev-vdW-DF2": 3.25, "RPBE": 3.64}, {"member": "Nb", "note": "A trap lies on the path, out of which the atom has to climb about 3.3 eV in r²SCAN+rVV10, more than the barrier from above. In r²SCAN+rVV10 the cell's moment is 4 μB at the upper landing and 0 at the top, so the barrier assumes that the spin changes freely on the way.", "r²SCAN+rVV10": 2.72, "HSE06+rVV10": 2.41, "rev-vdW-DF2": 2.31, "RPBE": 2.72}, {"member": "Mo", "note": "A trap lies on the path, out of which the atom has to climb about 3.2 eV in r²SCAN+rVV10, more than the barrier from above. In r²SCAN+rVV10 the cell's moment is 5 μB at the upper landing and 1 at the top, so the barrier assumes that the spin changes freely on the way.", "r²SCAN+rVV10": 3.05, "HSE06+rVV10": 3.01, "rev-vdW-DF2": 2.37, "RPBE": 2.88}, {"member": "Ru", "note": "In r²SCAN+rVV10 the cell's moment is 3 μB at the upper landing and 1 at the top, so the barrier assumes that the spin changes freely on the way.", "r²SCAN+rVV10": 3.36, "HSE06+rVV10": 3.3, "rev-vdW-DF2": 2.99, "RPBE": 3.49}, {"member": "Rh", "note": "In r²SCAN+rVV10 the cell's moment is 2 μB at the upper landing and 0 at the top, so the barrier assumes that the spin changes freely on the way.", "r²SCAN+rVV10": 4.1, "HSE06+rVV10": 4.0, "rev-vdW-DF2": 3.78, "RPBE": 4.27}, {"member": "Pd", "r²SCAN+rVV10": 5.13, "HSE06+rVV10": 4.89, "rev-vdW-DF2": 5.06, "RPBE": 5.48}, {"member": "Ag", "r²SCAN+rVV10": 7.1, "HSE06+rVV10": 7.06, "rev-vdW-DF2": 6.89, "RPBE": 7.44}, {"member": "In", "r²SCAN+rVV10": 8.08, "HSE06+rVV10": 7.7, "rev-vdW-DF2": 8.11, "RPBE": 8.41}, {"member": "Sn", "r²SCAN+rVV10": 6.74, "HSE06+rVV10": 6.26, "rev-vdW-DF2": 6.75, "RPBE": 6.98}, {"member": "Sb", "note": "In r²SCAN+rVV10 the cell's moment is 2 μB at the upper landing and 0 at the top, so the barrier assumes that the spin changes freely on the way.", "r²SCAN+rVV10": 6.71, "HSE06+rVV10": 6.13, "rev-vdW-DF2": 6.46, "RPBE": 6.85}, {"member": "Cs", "r²SCAN+rVV10": 15.6, "HSE06+rVV10": 14.86, "rev-vdW-DF2": 14.9, "RPBE": 15.65}, {"member": "Hf", "note": "A trap lies on the path, out of which the atom has to climb about 3.6 eV in r²SCAN+rVV10, more than the barrier from above. In r²SCAN+rVV10 the cell's moment is 3 μB at the upper landing and 1 at the top, so the barrier assumes that the spin changes freely on the way.", "r²SCAN+rVV10": 2.79, "HSE06+rVV10": 2.21, "rev-vdW-DF2": 2.84, "RPBE": 3.19}, {"member": "Ta", "note": "A trap lies on the path, out of which the atom has to climb about 3.2 eV in r²SCAN+rVV10, more than the barrier from above. In r²SCAN+rVV10 the cell's moment is 4 μB at the upper landing and 0 at the top, so the barrier assumes that the spin changes freely on the way.", "r²SCAN+rVV10": 1.67, "HSE06+rVV10": 1.22, "rev-vdW-DF2": 1.4, "RPBE": 1.81}, {"member": "W", "note": "A trap lies on the path, out of which the atom has to climb about 3.4 eV in r²SCAN+rVV10, more than the barrier from above. In r²SCAN+rVV10 the cell's moment is 5 μB at the upper landing and 1 at the top, so the barrier assumes that the spin changes freely on the way. The path crosses the sheet about 3.6 Å from the defect's middle, and so beside the opening.", "r²SCAN+rVV10": 1.57, "HSE06+rVV10": 1.28, "rev-vdW-DF2": 1.31, "RPBE": 1.72}, {"member": "Re", "note": "A trap lies on the path, out of which the atom has to climb about 3.5 eV in r²SCAN+rVV10, more than the barrier from above. In r²SCAN+rVV10 the cell's moment is 4 μB at the upper landing and 0 at the top, so the barrier assumes that the spin changes freely on the way.", "r²SCAN+rVV10": 1.89, "HSE06+rVV10": 1.57, "rev-vdW-DF2": 1.61, "RPBE": 2.09}, {"member": "Ir", "note": "In r²SCAN+rVV10 the cell's moment is 2 μB at the upper landing and 0 at the top, so the barrier assumes that the spin changes freely on the way.", "r²SCAN+rVV10": 3.15, "HSE06+rVV10": 2.82, "rev-vdW-DF2": 2.98, "RPBE": 3.42}, {"member": "Pt", "r²SCAN+rVV10": 3.92, "HSE06+rVV10": 3.57, "rev-vdW-DF2": 3.96, "RPBE": 4.34}, {"member": "Au", "r²SCAN+rVV10": 6.16, "HSE06+rVV10": 5.92, "rev-vdW-DF2": 6.13, "RPBE": 6.78}, {"member": "Pb", "r²SCAN+rVV10": 7.87, "HSE06+rVV10": 7.05, "rev-vdW-DF2": 7.84, "RPBE": 8.36}, {"member": "Bi", "note": "In r²SCAN+rVV10 the cell's moment is 2 μB at the upper landing and 0 at the top, so the barrier assumes that the spin changes freely on the way.", "r²SCAN+rVV10": 7.82, "HSE06+rVV10": 8.03, "rev-vdW-DF2": 7.42, "RPBE": 7.3}], "agreement": {"margin": 0.1, "all methods": {"on_each_member's_sign": {"agree": 35, "disagree": 0}, "on_each_pair's_order": {"agree": 537, "disagree": 28, "too_close_to_tell": 30}}, "HSE06+rVV10 against r²SCAN+rVV10": {"on_each_member's_sign": {"agree": 35, "disagree": 0}, "on_each_pair's_order": {"agree": 557, "disagree": 12, "too_close_to_tell": 26}, "mean_difference": -0.216, "mean_absolute_difference_as_percent_of_the_mean_size": 6.4, "mean_absolute_difference_in_changes_between_members_as_percent_of_their_mean_size": 11.8}, "rev-vdW-DF2 against r²SCAN+rVV10": {"on_each_member's_sign": {"agree": 35, "disagree": 0}, "on_each_pair's_order": {"agree": 560, "disagree": 7, "too_close_to_tell": 28}, "mean_difference": -0.212, "mean_absolute_difference_as_percent_of_the_mean_size": 4.7, "mean_absolute_difference_in_changes_between_members_as_percent_of_their_mean_size": 9.0}, "RPBE against r²SCAN+rVV10": {"on_each_member's_sign": {"agree": 35, "disagree": 0}, "on_each_pair's_order": {"agree": 562, "disagree": 5, "too_close_to_tell": 28}, "mean_difference": 0.166, "mean_absolute_difference_as_percent_of_the_mean_size": 4.5, "mean_absolute_difference_in_changes_between_members_as_percent_of_their_mean_size": 8.0}}}, {"quantity": "the atom's binding energy in the deepest minimum that was found at the opening with the sheet's atoms in their places, from the free atom (positive where it binds), in eV", "methods_and_checks": ["Plane-wave PAW DFT in our DFT code, on a neutral, free-standing sheet. r²SCAN+rVV10 (in TaS₂ and NbS₂, rev-vdW-DF2) relaxed the minima and paths, which the learned potential PET-MAD-S 1.6 proposed, and the other functionals are single points at its structures. The barriers are unchecked, as we found no measured one for a metal's passage through a known opening. Against related measurements, mostly on supported sheets or bulk crystals, r²SCAN+rVV10 missed two of our marks. Taking a top under the free atom's energy plus 0.3 eV as passable, it gave 4 of 5 reported outcomes (3 of them inferred with DFT's help), but not the only one that was blocked, Au at bilayer silica. For K on graphene it gave a binding 46% (0.46 eV) stronger, and a height just over 7% lower, than those on graphite, against marks of 25% and 7%. It met our marks on 6 bond lengths in graphene's holes (1.2% off on average; 4 are EXAFS fits of N-doped carbon powders) and on adatoms' sites and magnetism (5 of 6 right, but not Co's site). The search can miss a lower path or minimum. A second one, with other random starts and twice the effort, moved 5 of 58 random cases' barriers by over 0.1 eV: one down by 0.4 eV (53%), and four up by 8 to 14%. Another learned potential led DFT to a barrier over 0.1 eV lower in 2 of 27 (by 4 to 5%), and to such a deeper minimum in 1 of 28 (by 7% of its binding). Cells about twice as large moved 10 barriers by 0.05 eV on average (1.5% of their mean, but 45% of the smallest), and their binding energies by up to 7%, though the cases that depend most on the k-mesh weren't among them. In 4 cases VASP, on the same structures, differed by up to 0.02 eV in the barrier (at most 8%) and up to 0.13 eV in the binding energy (29% of that one)."], "members": [{"member": "Li", "r²SCAN+rVV10": 3.8, "HSE06+rVV10": 3.93, "rev-vdW-DF2": 3.64, "RPBE": 3.38}, {"member": "Na", "r²SCAN+rVV10": 3.35, "HSE06+rVV10": 3.43, "rev-vdW-DF2": 3.07, "RPBE": 2.8}, {"member": "Al", "r²SCAN+rVV10": 3.51, "HSE06+rVV10": 3.72, "rev-vdW-DF2": 3.45, "RPBE": 3.0}, {"member": "K", "r²SCAN+rVV10": 3.78, "HSE06+rVV10": 3.87, "rev-vdW-DF2": 3.49, "RPBE": 3.14}, {"member": "Ca", "r²SCAN+rVV10": 3.62, "HSE06+rVV10": 3.51, "rev-vdW-DF2": 3.1, "RPBE": 2.52}, {"member": "Ti", "r²SCAN+rVV10": 4.09, "HSE06+rVV10": 4.08, "rev-vdW-DF2": 4.19, "RPBE": 3.64}, {"member": "V", "r²SCAN+rVV10": 3.79, "HSE06+rVV10": 3.76, "rev-vdW-DF2": 3.83, "RPBE": 3.26}, {"member": "Cr", "r²SCAN+rVV10": 3.04, "HSE06+rVV10": 3.12, "rev-vdW-DF2": 3.02, "RPBE": 2.47}, {"member": "Fe", "note": "The path crosses the sheet about 3.7 Å from the defect's middle, and so beside the opening.", "r²SCAN+rVV10": 3.47, "HSE06+rVV10": 3.06, "rev-vdW-DF2": 3.37, "RPBE": 2.77}, {"member": "Ni", "note": "The path crosses the sheet about 3.7 Å from the defect's middle, and so beside the opening.", "r²SCAN+rVV10": 3.83, "HSE06+rVV10": 3.59, "rev-vdW-DF2": 3.76, "RPBE": 3.09}, {"member": "Cu", "r²SCAN+rVV10": 3.53, "HSE06+rVV10": 3.3, "rev-vdW-DF2": 3.03, "RPBE": 2.47}, {"member": "Zn", "r²SCAN+rVV10": 1.02, "HSE06+rVV10": 1.07, "rev-vdW-DF2": 0.52, "RPBE": 0.12}, {"member": "Ga", "r²SCAN+rVV10": 3.33, "HSE06+rVV10": 3.53, "rev-vdW-DF2": 3.25, "RPBE": 2.74}, {"member": "Sr", "r²SCAN+rVV10": 3.67, "HSE06+rVV10": 3.64, "rev-vdW-DF2": 3.09, "RPBE": 2.5}, {"member": "Y", "r²SCAN+rVV10": 4.32, "HSE06+rVV10": 4.38, "rev-vdW-DF2": 4.13, "RPBE": 3.48}, {"member": "Zr", "note": "In r²SCAN+rVV10 a minimum with an atom of the sheet out of its place lies 0.52 eV deeper.", "r²SCAN+rVV10": 4.43, "HSE06+rVV10": 4.74, "rev-vdW-DF2": 4.6, "RPBE": 3.9}, {"member": "Nb", "note": "In r²SCAN+rVV10 a minimum with an atom of the sheet out of its place lies 1.0 eV deeper.", "r²SCAN+rVV10": 3.93, "HSE06+rVV10": 4.16, "rev-vdW-DF2": 4.17, "RPBE": 3.4}, {"member": "Mo", "note": "In r²SCAN+rVV10 a minimum with an atom of the sheet out of its place lies 0.25 eV deeper.", "r²SCAN+rVV10": 2.79, "HSE06+rVV10": 3.07, "rev-vdW-DF2": 3.05, "RPBE": 2.28}, {"member": "Ru", "r²SCAN+rVV10": 3.9, "HSE06+rVV10": 3.84, "rev-vdW-DF2": 4.11, "RPBE": 3.24}, {"member": "Rh", "r²SCAN+rVV10": 3.87, "HSE06+rVV10": 3.77, "rev-vdW-DF2": 3.99, "RPBE": 3.15}, {"member": "Pd", "r²SCAN+rVV10": 3.04, "HSE06+rVV10": 2.62, "rev-vdW-DF2": 2.73, "RPBE": 1.92}, {"member": "Ag", "r²SCAN+rVV10": 2.34, "HSE06+rVV10": 2.44, "rev-vdW-DF2": 1.99, "RPBE": 1.39}, {"member": "In", "r²SCAN+rVV10": 3.29, "HSE06+rVV10": 3.48, "rev-vdW-DF2": 3.18, "RPBE": 2.62}, {"member": "Sn", "r²SCAN+rVV10": 2.66, "HSE06+rVV10": 2.86, "rev-vdW-DF2": 2.67, "RPBE": 2.01}, {"member": "Sb", "r²SCAN+rVV10": 1.39, "HSE06+rVV10": 1.59, "rev-vdW-DF2": 1.47, "RPBE": 0.85}, {"member": "Cs", "r²SCAN+rVV10": 4.01, "HSE06+rVV10": 4.12, "rev-vdW-DF2": 3.71, "RPBE": 3.29}, {"member": "Hf", "note": "In r²SCAN+rVV10 a minimum with an atom of the sheet out of its place lies 1.0 eV deeper.", "r²SCAN+rVV10": 4.47, "HSE06+rVV10": 4.47, "rev-vdW-DF2": 4.23, "RPBE": 3.58}, {"member": "Ta", "note": "In r²SCAN+rVV10 a minimum with an atom of the sheet out of its place lies 1.2 eV deeper.", "r²SCAN+rVV10": 4.83, "HSE06+rVV10": 4.92, "rev-vdW-DF2": 4.9, "RPBE": 4.08}, {"member": "W", "note": "In r²SCAN+rVV10 a minimum with an atom of the sheet out of its place lies 0.77 eV deeper. The path crosses the sheet about 3.6 Å from the defect's middle, and so beside the opening.", "r²SCAN+rVV10": 4.13, "HSE06+rVV10": 4.27, "rev-vdW-DF2": 4.61, "RPBE": 3.48}, {"member": "Re", "note": "In r²SCAN+rVV10 a minimum with an atom of the sheet out of its place lies 0.86 eV deeper.", "r²SCAN+rVV10": 3.77, "HSE06+rVV10": 3.5, "rev-vdW-DF2": 3.97, "RPBE": 2.94}, {"member": "Ir", "r²SCAN+rVV10": 4.08, "HSE06+rVV10": 4.09, "rev-vdW-DF2": 4.22, "RPBE": 3.28}, {"member": "Pt", "r²SCAN+rVV10": 3.52, "HSE06+rVV10": 3.37, "rev-vdW-DF2": 3.49, "RPBE": 2.55}, {"member": "Au", "r²SCAN+rVV10": 1.88, "HSE06+rVV10": 1.87, "rev-vdW-DF2": 1.72, "RPBE": 1.11}, {"member": "Pb", "r²SCAN+rVV10": 2.61, "HSE06+rVV10": 2.82, "rev-vdW-DF2": 2.62, "RPBE": 1.97}, {"member": "Bi", "r²SCAN+rVV10": 1.37, "HSE06+rVV10": 1.62, "rev-vdW-DF2": 1.49, "RPBE": 0.87}], "agreement": {"margin": 0.1, "all methods": {"on_each_member's_sign": {"agree": 35, "disagree": 0}, "on_each_pair's_order": {"agree": 473, "disagree": 49, "too_close_to_tell": 73}}, "HSE06+rVV10 against r²SCAN+rVV10": {"on_each_member's_sign": {"agree": 35, "disagree": 0}, "on_each_pair's_order": {"agree": 515, "disagree": 14, "too_close_to_tell": 66}, "mean_difference": 0.0329, "mean_absolute_difference_as_percent_of_the_mean_size": 4.5, "mean_absolute_difference_in_changes_between_members_as_percent_of_their_mean_size": 21.3}, "rev-vdW-DF2 against r²SCAN+rVV10": {"on_each_member's_sign": {"agree": 35, "disagree": 0}, "on_each_pair's_order": {"agree": 503, "disagree": 16, "too_close_to_tell": 76}, "mean_difference": -0.0743, "mean_absolute_difference_as_percent_of_the_mean_size": 6.0, "mean_absolute_difference_in_changes_between_members_as_percent_of_their_mean_size": 29.3}, "RPBE against r²SCAN+rVV10": {"on_each_member's_sign": {"agree": 35, "disagree": 0}, "on_each_pair's_order": {"agree": 503, "disagree": 17, "too_close_to_tell": 75}, "mean_difference": -0.719, "mean_absolute_difference_as_percent_of_the_mean_size": 21.2, "mean_absolute_difference_in_changes_between_members_as_percent_of_their_mean_size": 23.4}}}]}